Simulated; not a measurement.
{"formula": "GaSe", "space_group": "P6_3/mmc", "property": "point defect", "of": {"defect": "Cl on Se's site"}, "method": {"name": "HSE06 supercell at one k-point, with the atoms held where r²SCAN+rVV10 left them after a search in PBEsol, and corrected for its size", "program": "VASP 6.6.1, with our DFT code for the band gap and the permittivities, and pydefect 0.10.1 for the correction", "known_error": "Twenty donors' levels were 0.13 eV from measured ones on average, but the eight deeper than 0.1 eV were 0.3 off and the worst 1.2."}, "notes": ["Charges from +1 to −1 were calculated, in a supercell of 56 atoms whose images lie 9.9 Å apart. There, at one mean-value k-point, away from Γ, VASP relaxed eight defect structures with PBEsol, and then, with r²SCAN+rVV10, the best at each charge that the defect held. A relaxation stops, often at its first step in the second functional, once it is predicted to gain under 4 meV more in the first or 8 meV in the second, and that gain is counted. One that runs out of steps may have up to 50 meV left. The size correction (after Kumagai and Oba) uses a static permittivity of 6.0 to 10.3 by axis.", "Only the nearest neighbours are listed, so longer bonds may be left out.", "The remaining notes are on the crystal's structure and ground state.", "The gap in r²SCAN+rVV10 is typically 20 to 30% too narrow, by our tests."], "structure": {"cell": {"a": 3.754, "c": 16.115}, "sites": [["Ga", "4f", "1/3", "2/3", 0.1745], ["Se", "4f", "1/3", "2/3", 0.6027]], "relaxed_in": "r²SCAN+rVV10", "starting_structure": "a measured one from the Crystallography Open Database"}, "values": {"host_band_gap_eV": 1.88, "stable_charges": [1, -1], "transition_levels": [{"charges": "+1/-1", "above_valence_band_eV": 1.32, "below_conduction_band_eV": 0.56}]}, "ground_state": {"method": "r²SCAN+rVV10", "program": "our DFT code", "energy_above_hull_meV_per_atom": 0, "magnetic_order": "none"}, "notes_on_the_results": {"notes": ["VASP then ran HSE06 on three of the defect's structures and on the perfect cell, with the atoms held. Those are the states that were stable in r²SCAN or might become so, and the hybrid hasn't tested any other charge. The valence-band top is the perfect cell's highest level, moved by r²SCAN's step from its k-point to the true top, and the gap of 1.9 eV is HSE06's by our DFT code.", "As the Fermi level rises through the gap, the defect's charge goes from +1 to −1. (+1/−1) lies 1.32 eV above the valence-band top and 0.56 eV below the conduction-band bottom. It takes more than one electron at once (negative U), and there the charge 0 lies 0.12 eV higher.", "Counting from the valence-band top, the study from r²SCAN+rVV10's energies, in the same gap, has (+1/−1) at 1.18 eV.", "At a charge of +1, it has 3 Ga at 2.52 Å, where Se had 3 Ga at 2.46 Å, and lies 0.3 Å off the site. At a charge of −1, it has 2 Ga at 2.30 to 2.75 Å, where Se had 3 Ga at 2.46 Å (of which 1 Ga is now 3.13 Å away), and lies 0.8 Å off the site."]}, "run_times": {"this_property": ["Our DFT code, r²SCAN single point, 2 runs (8 atoms): 7 s (72 k-points) and 7 s (300 k-points) on 4 vCPUs (AMD EPYC).", "Our DFT code, r²SCAN single point with band energies, 3 runs (8 atoms): from 6 s (72 k-points, bands at 8 k-points) to 11 s (72 k-points, bands at 56 k-points) on 4 vCPUs (AMD EPYC), summing to 23 s.", "Our DFT code, HSE06 single point with band energies (8 atoms, 98 k-points, bands at 3 k-points): 51 s on 16 vCPUs (AMD EPYC).", "Our DFT code, r²SCAN DFPT Γ-point phonons, permittivity and Born charges with their ground state (8 atoms, 128 k-points, 432-point k-mesh for the density and further k-points of its own for the field's response): 32 s on 16 vCPUs (AMD EPYC).", "pydefect, finite-size charge corrections, 9 runs: 2 to 3 s each on 4 vCPUs (AMD EPYC), summing to 22 s.", "Its runs, timed or not, include those on the perfect crystal, and the semilocal search for the defect's structures."]}}